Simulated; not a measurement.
{"formula": "NpH2F4", "space_group": "P2/m", "property": "refractive index and optical absorption", "method": {"name": "r²SCAN+rVV10 by independent particles, moved to HSE06's gap, without excitons, local fields, phonons or spin–orbit coupling", "program": "dft", "known_error": "We have no test on magnets, and in our tests on 54 other crystals with direct gaps over 1.2 eV, it missed the refractive index measured below the gap by 3% on average."}, "notes": ["Spin–orbit coupling, which is left out, splits a partly filled f shell, and may change the gap and this spectrum markedly.", "The onsets share the error of HSE06's gap. We have no test on such magnets, and in our tests on four magnetic dioxides of actinides HSE06 missed the measured gap by 0.3 eV on average.", "Coordinates of k are in the reciprocal axes of the conventional cell.", "The remaining notes are on the crystal's structure and ground state.", "A partly filled 5f shell has several states in r²SCAN, and a calculation can end in one that is up to 0.1 eV per atom above the lowest, with another gap and another ranking of the magnetic orders.", "The ground state's moments on neptunium are the spins alone, without the orbital moments that spin–orbit coupling brings. The real moments on neptunium, and their order, may be quite different, or they may vanish.", "r²SCAN puts the filled 5f levels of neptunium too high and the empty ones too low, so the real gap may be much wider than r²SCAN's, as it was by 1.5 to 2 eV in our tests of three dioxides.", "With spin–orbit coupling a gap in r²SCAN+rVV10 is usually too narrow, so it needn't be nearer the real one than the gap without.", "r²SCAN+rVV10 can choose the wrong magnetic order, or give one to a crystal that really has none."], "caution": "Some of these results are doubtful; see the notes after them.", "structure": {"cell": {"a": 3.854, "b": 3.82, "c": 7.188, "beta": 93.77}, "sites": [["Np", "1a", 0, 0, 0], ["H", "2n", 0.4582, 0.5, 0.5452], ["F", "2m", 0.5029, 0, 0.8311], ["F", "2n", -0.0289, 0.5, 0.169]], "relaxed_in": "r²SCAN+rVV10", "starting_structure": "a calculated one from the Alexandria database"}, "values": {"refractive_index_at_long_wavelengths": 1.5, "electronic_permittivity": 2.26, "refractive_index_at_589_nm": 1.52, "refractive_index_at_589_nm_by_polarisation": {"at 3° from c": 1.47, "along b": 1.54, "nearly perpendicular to the bc plane": 1.55}, "birefringence_at_long_wavelengths": 0.069, "birefringence_at_589_nm": 0.08, "abbe_number": 39, "onset_of_direct_absorption_at_1_per_μm_eV": 3.81, "onset_above_band_gap_eV": 0.29, "onset_of_direct_absorption_at_10_per_μm_eV": 4.11, "direct_absorption_at_589_nm_per_μm": 0, "efficiency_of_an_ideal_solar_cell_0.5_μm_thick_by_direct_absorption_percent": 0.4}, "ground_state": {"method": "r²SCAN+rVV10", "program": "dft", "energy_above_hull_meV_per_atom": 113, "magnetic_order": "ferromagnetic", "kind_of_order_is_decided_in_this_method": false}, "notes_on_the_results": {"notes": ["Every transition is moved up by 2.31 eV, which makes the least direct gap 3.52 eV, as in HSE06. That is also its band gap.", "The transition across r²SCAN+rVV10's least direct gap, at the zone-boundary point k = (0, 0.5, 0), is forbidden or nearly so: its Kane energy 2|p|²/m is under 0.01 eV. No transition at that point up to 3.0 eV higher has a mean Kane energy of 1 eV.", "Some polarisation reaches 1 per μm at 3.80 eV, but from 5.38 to 6.38 eV none does, and only at 6.68 eV do they all. The first polarisation lies along b and the last along b, 0° apart. In between, the strongest absorption falls back to 0.00 per μm, at 5.86 eV.", "Up to 11 eV, the mean ε₂, smoothed by 0.1 eV, has peaks of 0.80 at 4.2 eV, 1.8 at 8.5 eV and 1.2 at 10.7 eV.", "The shift exceeds the gap that it corrects, so the strength of the absorption near the edge is uncertain. Where that absorption is strong, the index is uncertain too, even at long wavelengths. In a magnet one shift for all transitions is crude, and those within an ion's own shell, which colour many such crystals, are missing. Local fields would lower the index and the absorption most for light polarised perpendicular to its layers. In our tests on four layered semiconductors, that index less the one within the layers was 0.2 to 0.6 too high, so a large birefringence may be half the real one, and a small one many times too small or of the wrong sign. With Np, spin–orbit coupling could lower the edge by anything from almost nothing to about 1.2 eV, and no value from this spectrum is corrected for that. If p, d or f levels of Np form a band edge, spin–orbit coupling mixes them, which can brighten a weak or forbidden transition, though not one that parity forbids, and can shrink the spread between polarisations. r²SCAN+rVV10 misplaces the f levels of Np, so the transitions from or to them are unreliable.", "A weaker band lies below the main absorption, and the onset at 1 per μm may be either's.", "The remaining notes are on the crystal's structure and ground state.", "The magnetic order is undecided, since the lowest states are too close to rank with confidence."]}, "run_times": {"this_property": ["HSE06 single point with band energies, 2 runs (7 atoms, 64 k-points, bands at 2 k-points, spin-polarised): 70 to 91 s each on 16 vCPUs (Intel Xeon).", "PBEsol+U single point, 2 runs (7 atoms, 24 k-points, spin-polarised): 6 to 11 s each on 4 vCPUs (Intel Xeon).", "PBEsol+U search for the lowest filling of the orbitals (7 atoms, 24 k-points, spin-polarised, light settings): 21 s on 4 vCPUs (Intel Xeon).", "r²SCAN+rVV10 single point with independent-particle optics, 2 runs (7 atoms, 448 k-points, spin-polarised): 31 s (1 k-point for the optics, 22 empty bands) and 2.9 min (35 empty bands, k·p interpolation between the k-points) on 16 vCPUs (Intel Xeon).", "Together these used 1.7 vCPU-hours."]}}